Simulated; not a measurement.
{"formula": "LaNi4B", "space_group": "P6/mmm", "property": "surface energy and work function", "of": {"face": "(1 0 -1 1)", "terminations": ["La, with Ni at 0.62 Å beneath it as cut", "Ni, with Ni at 0.14 Å and 2 Ni at 0.48 Å beneath it as cut"]}, "method": {"name": "r²SCAN on a slab", "program": "dft", "known_error": "In our r²SCAN tests, work functions were 0.2 eV too low on average and up to 0.7 (37 faces of 16 crystals), and five elements' mean surface energies within 21% of measurement; compounds' are untested."}, "notes": ["The slab has no spin, so any moment that Ni would take up at the face is left out.", "The surface stress is rough: in our test on one face of a metal, it went from 0.8 to 1.9 N/m with the mesh and the thickness.", "The cut breaks 28.8 La–Ni (2.91 to 3.26 Å), 24.0 Ni–Ni (2.51 to 2.93 Å), 7.2 La–B (2.93 Å), 4.8 Ni–B (2.04 Å) and 2.4 La–La (3.47 Å) bonds per nm², for the two new faces together.", "The slab's two sides differ, so its energy and stress are their means, and any pair of numbers is in the order of the terminations.", "The slab is bare and stoichiometric. A learned potential (PET-OMat) chose its cut and starting positions, from which r²SCAN relaxed it, with its middle held. A reconstruction may have been missed, and no other thickness was tried."], "values": {"mean_surface_energy_J_per_m2": 1.79, "work_function_eV": [2.71, 4.42], "mean_tensile_surface_stress_averaged_over_directions_N_per_m": 1.9, "outer_atoms_move_out_from_slab_middle_A": [{"La": 0.13}, {"Ni": -0.3}]}, "structure": {"cell": {"a": 5.074, "c": 6.931}, "sites": [["La", "1a", 0, 0, 0], ["La", "1b", 0, 0, 0.5], ["Ni", "2c", "1/3", "2/3", 0], ["Ni", "6i", 0.5, 0, 0.2946], ["B", "2d", "1/3", "2/3", 0.5]], "relaxed_in": "r²SCAN", "starting_structure": "a calculated one from the Materials Project", "slab": {"atoms": 36, "thickness_A": 11.1, "surface_cell": {"a": 5.07, "b": 8.59, "gamma": 72.8}}}, "ground_state": {"method": "r²SCAN", "program": "dft", "energy_above_hull_meV_per_atom": 0, "magnetic_order": "none"}, "notes_on_the_results": {"notes": ["Another cut of this face gives 1.75 J/m²."]}, "run_times": {"this_property": ["The learned potential PET-OMat, first guess at the structure, which DFT may not use (12 atoms): 9 s on 4 vCPUs (AMD EPYC).", "The learned potential PET-OMat, screening and relaxations of candidate slabs, 3 runs (at most 112 atoms): from 73 s (1 face) to 2.2 min (12 faces) on 16 vCPUs, summing to 4.9 min.", "r²SCAN relaxation in a fixed cell, 4 runs (cell with vacuum): from 26 s (24 atoms, 64 k-points, 4 steps) to 5.1 min (72 atoms, 20 k-points, 5 steps) on 16 vCPUs (Intel Xeon), summing to 10 min.", "r²SCAN single point, 6 runs: from 33 s (24 atoms, 121 k-points, cell with vacuum) to 6.2 min (72 atoms, 42 k-points, cell with vacuum) on 16 vCPUs (Intel Xeon), summing to 16 min.", "r²SCAN single point, 2 runs (12 atoms): 36 s (1,210 k-points) and 3.4 min (1,320 k-points) on 4 vCPUs (Intel Xeon).", "Together these used 8.6 vCPU-hours.", "These runs were for 4 cuts of its faces together."]}}